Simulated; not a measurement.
{"material": "amorphous Ge₅₈Si₄₂ oxide", "family": "optical oxide films and glasses", "design": {"base": "Si", "second": "Ge", "second_percent": 58, "third": null, "third_percent": 0, "fourth": null, "fourth_percent": 0}, "nominal_atomic_percent": {"Ge": 19.33, "O": 66.67, "Si": 14.0}, "method": "One cell of this glass, which learned potentials quenched from the melt and DFT then relaxed. One cell's values scatter about the glass's. Springs kept the hot anions from pairing. So fast a quench leaves more disorder than a real glass has, and the composition may really crystallise or unmix. VASP then calculated the cells in r²SCAN+rVV10 at one k-point, without spin. A cell counts as relaxed if no force is over 0.15 eV/Å. A learned potential proposes how the ions follow a strain or a field, and directions in which it slides are pinned. That can leave one cell's modulus a fifth too high. The moduli are Voigt's averages, an upper bound. Neighbours are counted within 1.32 times the cation's usual distance to its three nearest anions, and their means are over the cations. The mean bond length averages each kind of bond's median. The formation energy is from the elements' crystals and molecules, whose runs had their own cutoff and k-meshes, with no correction. The electrons' responses are plain r²SCAN's. The spectrum is of independent electrons on a finer mesh, with the empty bands raised by HSE06's shift. Tauc's line is fitted where α is 30,000 to 200,000 per cm, and no gap is given where it ends well below the cells' lowest transitions. The index is at 633 nm, from ε∞ in a finite field, with that spectrum's dispersion.", "check_against_measurements": {"summary": "Against measurements on dense films and bulk glasses of oxides and oxynitrides, this method's mean error, and its root-mean-square error in a change, were: density 1% low and 5% (45 cases); Young's modulus 18% low and 21% (29 cases); index 1% high and 3% (34 cases); dielectric constant κ 3% low and 37% (76 cases); Tauc gap 13% low and 23% (31 cases, and 1 with no value). Over amorphous materials of all sorts, they were 1% high and 2% for 50 bond lengths, and 1% high and 13% for 53 coordination numbers. No formation energy or thermal conductivity was compared.", "properties": {"density": {"bar": "met", "least_change_taken_as_resolved": "12%"}, "Young's modulus": {"bar": "missed, with an error in a change of 21% (23% among films), against a bar of 11% and 64% for predicting no change", "least_change_taken_as_resolved": "26%"}, "refractive index": {"bar": "missed, with an error in a change of 4.1% among films, against a bar of 3.5% and 19% for predicting no change", "least_change_taken_as_resolved": "7%"}, "dielectric constant κ": {"bar": "missed, with an error in a change of 37% (45% among films), against a bar of 15% and 90% for predicting no change", "least_change_taken_as_resolved": "57%"}, "Tauc gap": {"bar": "missed, with an error in a change of 23%, against a bar of 9% and 39% for predicting no change", "least_change_taken_as_resolved": "26%"}, "mean bond length": {"bar": "missed, with an error in a change of 2.7% among films, against a bar of 2% and 22% for predicting no change", "least_change_taken_as_resolved": "4%"}, "mean coordination number": {"bar": "missed, with an error in a change of 13% (15% among films), against a bar of 10% and 69% for predicting no change", "least_change_taken_as_resolved": "17%"}}}, "atoms_in_the_cell": {"Ge": 20, "O": 68, "Si": 14}, "density_g_per_cm3": 2.987, "youngs_modulus_gpa": 52.613, "mean_coordination": 4.029, "mean_bond_length_angstrom": 1.692, "formation_energy_ev_per_atom": -2.245, "bulk_modulus_gpa": 35.485, "shear_modulus_gpa": 20.997, "failures": [], "structure_from_the_learned_potential": {"cubic_cell_side_angstrom": 11.806, "positions_angstrom": {"Ge": [[10.835, 8.819, 4.178], [2.073, 2.731, 7.614], [7.544, 9.933, 9.178], [5.097, 8.957, 10.494], [7.669, 5.079, 9.789], [5.688, 10.68, 6.605], [5.553, 3.678, 4.727], [9.583, 0.035, 8.052], [1.855, 0.928, 1.326], [11.025, 1.624, 11.471], [3.579, 4.381, 9.693], [7.938, 2.071, 0.361], [1.828, 10.1, 3.151], [0.53, 0.206, 8.831], [8.383, 10.961, 5.148], [9.666, 3.267, 7.755], [9.634, 3.861, 4.693], [8.94, 5.336, 0.583], [2.799, 8.437, 0.557], [6.183, 7.011, 5.133]], "O": [[10.666, 5.302, 0.569], [9.395, 1.171, 0.083], [11.162, 11.093, 7.902], [6.861, 10.123, 5.413], [9.895, 7.723, 3.219], [3.498, 1.743, 7.712], [8.356, 6.174, 10.938], [6.805, 9.329, 10.641], [11.069, 3.212, 10.737], [2.093, 3.961, 8.874], [8.641, 3.941, 8.986], [3.443, 5.558, 10.948], [4.743, 7.976, 4.548], [9.77, 9.961, 4.949], [2.503, 7.709, 6.159], [8.379, 8.655, 8.335], [4.213, 10.453, 10.313], [2.886, 9.338, 2.01], [8.891, 3.311, 6.198], [5.117, 3.251, 6.351], [1.839, 0.001, 2.803], [2.911, 2.262, 1.637], [2.638, 9.766, 4.629], [8.278, 3.769, 0.224], [5.42, 0.577, 6.347], [5.274, 6.923, 6.714], [1.235, 4.549, 11.804], [6.748, 2.469, 4.357], [6.268, 4.21, 10.241], [8.731, 11.168, 9.429], [9.147, 2.803, 3.393], [4.545, 5.218, 8.502], [4.474, 8.158, 0.103], [4.256, 3.343, 3.636], [1.659, 3.755, 3.466], [7.276, 1.67, 1.898], [8.598, 0.05, 6.637], [9.215, 5.509, 4.399], [3.265, 4.83, 1.694], [1.955, 6.95, 0.807], [1.994, 11.158, 9.166], [0.158, 9.579, 3.084], [0.229, 1.542, 1.082], [0.753, 1.649, 7.89], [7.051, 6.305, 8.563], [6.211, 10.542, 8.26], [1.087, 5.754, 5.098], [9.875, 1.704, 8.455], [11.102, 4.267, 7.696], [0.501, 6.616, 7.541], [7.296, 7.475, 3.807], [1.92, 3.426, 6.044], [6.007, 2.064, 8.514], [9.67, 6.442, 8.02], [11.603, 0.396, 10.401], [4.228, 2.851, 10.29], [1.965, 9.37, 11.136], [6.668, 1.705, 11.024], [11.719, 8.082, 5.478], [8.262, 0.309, 3.866], [11.457, 5.688, 9.884], [8.284, 6.028, 1.979], [6.11, 5.293, 4.614], [2.494, 0.122, 11.719], [4.28, 9.685, 6.555], [4.92, 7.809, 9.184], [11.328, 3.612, 4.901], [7.764, 7.162, 6.197]], "Si": [[3.593, 8.709, 5.436], [8.646, 6.693, 3.421], [1.026, 7.06, 6.055], [3.027, 3.529, 2.636], [5.824, 2.643, 10.016], [7.848, 1.804, 3.407], [11.573, 4.693, 11.166], [5.031, 1.888, 7.21], [8.288, 7.2, 7.672], [5.329, 6.584, 8.24], [2.486, 5.468, 0.448], [2.64, 10.761, 10.603], [1.038, 4.151, 4.898], [11.153, 5.786, 8.294]]}}, "structure_relaxed_by_dft": {"cubic_cell_side_angstrom": 11.771, "positions_angstrom": {"Ge": [[10.801, 8.793, 4.157], [2.053, 2.738, 7.582], [7.537, 9.893, 9.18], [5.091, 8.921, 10.487], [7.641, 5.054, 9.774], [5.664, 10.646, 6.612], [5.548, 3.684, 4.721], [9.552, 0.02, 8.03], [1.852, 0.945, 1.307], [10.985, 1.609, 11.413], [3.56, 4.38, 9.657], [7.905, 2.051, 0.359], [1.824, 10.091, 3.152], [0.535, 0.191, 8.778], [8.34, 10.916, 5.134], [9.635, 3.247, 7.736], [9.607, 3.849, 4.67], [8.925, 5.308, 0.587], [2.781, 8.413, 0.565], [6.177, 7.021, 5.111]], "O": [[10.653, 5.255, 0.588], [9.365, 1.149, 0.096], [11.131, 11.04, 7.845], [6.822, 10.073, 5.406], [9.882, 7.696, 3.18], [3.48, 1.752, 7.695], [8.353, 6.156, 10.907], [6.803, 9.276, 10.642], [11.03, 3.196, 10.671], [2.063, 3.971, 8.842], [8.584, 3.903, 8.954], [3.432, 5.571, 10.902], [4.735, 7.986, 4.527], [9.735, 9.923, 4.946], [2.499, 7.673, 6.124], [8.38, 8.631, 8.32], [4.217, 10.424, 10.304], [2.88, 9.319, 2.017], [8.861, 3.298, 6.174], [5.107, 3.258, 6.343], [1.82, 0.024, 2.789], [2.932, 2.259, 1.621], [2.625, 9.77, 4.637], [8.261, 3.748, 0.191], [5.4, 0.577, 6.334], [5.265, 6.936, 6.691], [1.253, 4.51, 11.76], [6.737, 2.465, 4.368], [6.222, 4.208, 10.23], [8.72, 11.133, 9.429], [9.114, 2.804, 3.359], [4.53, 5.194, 8.452], [4.46, 8.121, 0.129], [4.255, 3.334, 3.631], [1.661, 3.752, 3.43], [7.226, 1.672, 1.896], [8.541, 0.037, 6.63], [9.202, 5.508, 4.402], [3.286, 4.829, 1.68], [1.925, 6.928, 0.811], [2.008, 11.119, 9.118], [0.156, 9.563, 3.068], [0.233, 1.569, 1.059], [0.737, 1.644, 7.844], [7.029, 6.29, 8.541], [6.192, 10.488, 8.263], [1.055, 5.741, 5.06], [9.849, 1.687, 8.445], [11.079, 4.239, 7.681], [0.508, 6.59, 7.519], [7.29, 7.484, 3.786], [1.929, 3.435, 6.01], [5.984, 2.062, 8.498], [9.64, 6.398, 8.001], [11.566, 0.373, 10.352], [4.187, 2.844, 10.271], [1.954, 9.349, 11.105], [6.63, 1.688, 10.994], [11.681, 8.07, 5.469], [8.238, 0.306, 3.855], [11.43, 5.675, 9.867], [8.253, 5.975, 1.987], [6.105, 5.298, 4.596], [2.483, 0.144, 11.661], [4.25, 9.657, 6.569], [4.898, 7.78, 9.17], [11.298, 3.569, 4.874], [7.751, 7.156, 6.175]], "Si": [[3.579, 8.696, 5.429], [8.627, 6.678, 3.408], [1.019, 7.036, 6.031], [3.039, 3.528, 2.618], [5.786, 2.636, 9.999], [7.818, 1.799, 3.398], [11.551, 4.662, 11.133], [5.015, 1.891, 7.193], [8.271, 7.177, 7.654], [5.312, 6.569, 8.212], [2.484, 5.457, 0.442], [2.64, 10.734, 10.563], [1.032, 4.138, 4.862], [11.129, 5.761, 8.277]]}}, "run_times": ["melt and quench on the learned potential PET-MAD-S 1.6 (with VASP's single points, to correct its pressure), 6 runs (99 to 102 atoms): 6,990 to 15,015 s each on 4 vCPUs (AMD EPYC).", "r²SCAN+rVV10 relaxation in VASP, 6 runs (99 to 102 atoms): 698 to 1,632 s each on 16 vCPUs (AMD EPYC, Intel Xeon).", "r²SCAN response to a field in VASP, 4 runs (99 to 102 atoms): 1,025 to 2,752 s each on 16 vCPUs (AMD EPYC, Intel Xeon).", "r²SCAN response to a field in VASP (again, by damped steps, as the Born charges had missed their sum rule), 2 runs (99 atoms): 3,460 to 3,635 s each on 16 vCPUs (AMD EPYC).", "r²SCAN+rVV10 force constants in VASP, 4 runs (99 to 102 atoms): 1,392 to 1,603 s each on 16 vCPUs (AMD EPYC, Intel Xeon).", "r²SCAN+rVV10 elastic constants in VASP, 6 runs (99 to 102 atoms): 1,878 to 2,564 s each on 16 vCPUs (AMD EPYC, Intel Xeon).", "HSE06 levels in VASP, 4 runs (99 to 102 atoms): 258 to 309 s each on 16 vCPUs (AMD EPYC, Intel Xeon).", "r²SCAN optical spectrum in VASP, 4 runs (99 to 102 atoms): 527 to 1,019 s each on 16 vCPUs (Intel Xeon)."]}